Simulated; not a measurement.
{"formula": "Rb2NaNiCl6", "space_group": "P-3m1", "property": "magnetocrystalline anisotropy and orbital moments", "method": {"name": "r²SCAN with spin–orbit coupling, by second variation with a local stand-in for r²SCAN's exchange–correlation kernel in the spins' response", "program": "dft", "known_error": "On 20 ferromagnetic metals in our tests, given their measured structures and orders, it had the measured easy direction for 15 and the anisotropy constant within a factor of two for 10, but another order can reverse its sign."}, "notes": ["These values belong to the calculated collinear order, which may well not be the real one, and another order would have others.", "The finest k-mesh has 1,944 points, with 146 empty bands and a smearing of 0.1 eV.", "The remaining notes are on the crystal's structure and ground state.", "r²SCAN+U+rVV10 can choose the wrong magnetic order, or give one to a crystal that really has none."], "caution": "The crystal's structure or ground state is in some doubt; see the notes after the results.", "values": {"anisotropy_constant_MJ_per_m3": null}, "structure": {"cell": {"a": 6.836, "c": 6.409}, "sites": [["Rb", "2d", "1/3", "2/3", 0.285], ["Na", "1a", 0, 0, 0], ["Ni", "1b", 0, 0, 0.5], ["Cl", "6i", 0.163, 0.837, 0.7112]], "relaxed_in": "r²SCAN+U+rVV10 (U = 2.4 eV on Ni)", "starting_structure": "a calculated one, made by putting other elements into a structure from the Materials Project or the Crystallography Open Database and relaxing it with the learned potential PET-OMat"}, "ground_state": {"method": "r²SCAN+U+rVV10", "program": "dft", "energy_above_hull_meV_per_atom": 72, "magnetic_order": "ferromagnetic", "kind_of_order_is_decided_in_this_method": false}, "notes_on_the_results": {"notes": ["None of the figures below is given as a value, since it is an oxide or a halide that comes out as a metal, which is often false and then spoils the anisotropy.", "Spin–orbit coupling is added to the collinear state by second variation. In r²SCAN the spin moments within atomic spheres are Ni 1.08 μB. This calculation leaves out the U, so its moments and gap differ from the ground state's.", "The spins come out lying in the plane at right angles to c. Along c they cost 0.0090 meV per magnetic atom more, so K = −0.0055 MJ/m³, to within about 0.0011 from the k-points and their smearing.", "Orbital moments within atomic spheres, in second variation, with the spins along c and then along a, and positive where parallel to the atom's spin: Ni 0.054 and 0.052; Cl 0.002 and 0.001 μB.", "The remaining notes are on the crystal's structure and ground state.", "The magnetic order is undecided, since the lowest states are too close to rank with confidence.", "The crystal comes out as a metal with its U, which suits insulators: a U favours moments, and an order of charges or orbitals that would open a gap can be missed."]}, "run_times": {"this_property": ["r²SCAN single point with force-theorem magnetic anisotropy, 4 runs (10 atoms, 243 k-points, spin-polarised): from 34 s to 2.8 min (1,944-point k-mesh for the non-self-consistent bands) on 16 vCPUs (Intel Xeon), summing to 6.9 min.", "pymatgen, Ewald sums of magnetic dipoles: 2 s on 4 vCPUs (AMD EPYC).", "Together these used 1.8 vCPU-hours."]}}